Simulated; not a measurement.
{"material": "amorphous SiO₂/largely crystalline HfO₂ with an oxide layer of 75% Al and 25% Te", "family": "dipole layers between amorphous silica and largely crystalline hafnia", "design": {"dopant": "Al", "codopant": "Te", "share": 25}, "added_cations_1e14_per_cm2": {"Al": 5.44, "Te": 1.81}, "method": "Learned potentials made this structure. NEP89 quenched the two films, and PET-MAD relaxed them, and then, with every mass set to 25 u, melted the middle of the stack at 5000 K, held it at 3200 K for 4.5 ps, cooled it to 1400 K in 9 ps and then to 100 K, and relaxed it. r²SCAN at 500 eV (PAW, Γ point, dipole correction) then relaxed it for up to 12 steps, towards 0.12 eV/Å. Atoms tagged 0 stayed where the potentials put them, and those tagged 2 moved as one body. The undoped stacks' and crystalline oxides' values were calculated beforehand in the DFT code, with the same PAW files. A threshold shift is the vacuum step of a blank, which is the same stack with a layer of HfO₂, less this stack's.", "check_against_measurements": "This method missed its check: for six elements, differences between mean shifts were 0.32 V off, where 0.25 was allowed and predicting no change gives 0.44. That supports a large change's direction, and not its size. The other quantities are unchecked. Measured with Al alone, in other stacks: +40 mV for each 10¹⁴/cm² (Suarez-Segovia et al., IEEE Electron Device Letters), and +0.12 V for 0.56 nm of its oxide (Zheng et al., IEEE Transactions on Electron Devices, 2022). No measured shift was compared for Te.", "limits": "There is no silicon channel, gate metal or fixed charge, and the layer was put at the interface by hand. The potentials have no explicit long-range electrostatics. PET-MAD's energies favour large dipoles more than r²SCAN's do, so it probably exaggerates differences between layers. The slab's free faces can set its gap. The melt's height is fixed by an assumed volume for each oxide, which the added thickness mostly repeats.", "note": "This is one small glass. Its step scatters from glass to glass by 0.6 to 1.2 V, depending on the layer, so only the mean of many is a prediction. A state's shares are as the DFT code divides it among the atoms, and another division would give other shares.", "zero_of_the_shifts": "The blank only adds HfO₂ to HfO₂, which should shift nothing, yet its vacuum step lies 0.26 ± 0.05 V from that of the stack with no layer, for an unknown cause. So the zero of these shifts is unsure by about that much, and those from the blank were mostly more negative than the measured ones. This layer's mean shift is negative from the blank and positive from the stack with no layer, so the calculation doesn't show which way it moves a threshold.", "threshold_shift_of_all_cells_V": {"mean": -0.056, "standard_error": 0.079, "cells": 127, "mean_from_the_stack_with_no_layer": 0.21}, "r2SCAN": {"vacuum_step_hafnia_less_silica_eV": -1.626, "slab_gap_eV": 3.886, "highest_filled_state_shares": {"Si": 0.0, "O": 0.94, "Hf": 0.05, "Al": 0.0, "Te": 0.0}, "lowest_empty_state_shares": {"Si": 0.0, "O": 0.43, "Hf": 0.11, "Al": 0.0, "Te": 0.45}, "threshold_shift_V": -0.068, "largest_force_left_eV_per_angstrom": 0.05, "dopants": {"Al": {"effective_coordination_number": 4.18, "oxygen_bond_angstrom": 1.779, "share_of_its_oxygens_on_Si": 0.46, "share_of_its_oxygens_on_Hf": 0.75}, "Te": {"effective_coordination_number": 3.16, "oxygen_bond_angstrom": 1.901, "share_of_its_oxygens_on_Si": 0.29, "share_of_its_oxygens_on_Hf": 0.86}}, "Si_O_Si_bridges": 41, "oxygens_on_one_Si": 14, "O_O_bonds": 0}, "structure_from_the_learned_potentials": {"cell_angstrom": [10.5, 10.5, 29.0], "elements": "Si O O O O O Si O O O O O Si Si O Si O O O Si O O O Si O Si Si Si O O Si Si O Si Si Si O O O Si Si O Si O O Si O O O O O Si O Si O O O O Si O Si O Si O O O O O O O O O O O O O O O Hf Hf O O O O O Hf Hf Hf Hf O O O O O O O Hf O Hf Hf O Hf O Hf Hf O O O O O Hf O O O O O O Hf O O O Hf O O Hf Hf O Hf O O Hf O Hf Hf O Hf O O O O O O Hf Hf Al O Te Al O O O O O O O O Al O Te O O Al Al Al O", "tags": "110111110011111110000100100001110110001000001000001010101010001011100111111222121221212111212211212222212221112112122112121111122212212211122211111111111111111111111", "positions_angstrom": [[0.291, 1.23, 11.562], [3.673, 3.509, 12.148], [5.498, 1.942, 7.852], [6.059, 7.617, 11.934], [8.33, 3.598, 11.22], [4.253, 4.769, 9.859], [3.412, 6.104, 9.634], [10.494, 0.578, 15.628], [8.62, 5.064, 6.752], [3.021, 6.167, 8.058], [5.02, 9.896, 11.277], [0.476, 7.293, 11.977], [5.323, 8.39, 10.723], [7.038, 2.909, 11.95], [5.932, 3.302, 10.866], [0.704, 6.562, 10.5], [8.258, 5.976, 12.286], [2.45, 4.68, 5.849], [6.457, 4.384, 8.081], [3.416, 8.642, 6.313], [3.221, 0.674, 7.492], [7.982, 5.771, 9.459], [1.993, 8.897, 7.109], [6.089, 3.212, 7.029], [1.799, 1.649, 11.985], [8.752, 9.887, 7.374], [2.376, 6.126, 6.543], [6.188, 8.374, 7.864], [5.011, 3.895, 6.026], [3.848, 2.016, 9.981], [4.377, 3.408, 10.695], [5.689, 0.239, 12.533], [9.232, 0.253, 6.074], [8.577, 5.191, 10.891], [2.436, 2.814, 12.888], [0.744, 7.982, 7.635], [3.233, 3.182, 7.844], [9.786, 8.64, 7.546], [0.764, 7.579, 9.238], [7.53, 5.58, 7.868], [8.826, 3.444, 6.653], [0.48, 1.343, 7.692], [0.002, 1.269, 6.132], [3.533, 9.895, 5.282], [2.133, 5.853, 10.572], [3.462, 3.5, 6.245], [7.404, 2.807, 6.182], [4.726, 8.61, 7.246], [8.807, 0.345, 8.693], [3.287, 2.171, 5.338], [9.591, 4.586, 13.918], [3.953, 1.818, 8.393], [0.156, 10.172, 11.364], [2.821, 0.724, 5.885], [2.632, 2.292, 14.414], [9.991, 2.781, 5.725], [4.519, 0.919, 13.371], [9.069, 2.975, 8.195], [7.078, 8.308, 13.016], [6.768, 6.92, 7.446], [9.789, 1.638, 8.752], [0.836, 6.633, 6.705], [0.822, 9.742, 15.248], [7.237, 9.408, 7.2], [4.099, 7.482, 10.147], [10.388, 1.965, 10.195], [9.832, 1.821, 12.808], [3.229, 7.18, 5.632], [1.272, 0.677, 5.371], [10.167, 5.346, 10.537], [6.351, 9.657, 13.546], [6.278, 8.598, 9.441], [6.379, 6.251, 18.306], [8.224, 7.719, 17.106], [8.594, 1.786, 20.08], [10.1, 5.354, 23.668], [2.043, 5.36, 23.708], [7.611, 3.612, 21.9], [1.42, 6.884, 19.568], [0.895, 0.104, 23.288], [7.375, 5.25, 15.508], [10.137, 3.604, 21.711], [2.044, 8.854, 23.708], [3.922, 8.92, 20.137], [4.844, 5.366, 23.649], [7.605, 0.018, 19.433], [3.475, 8.859, 22.173], [9.84, 3.587, 19.554], [9.154, 1.381, 16.955], [2.639, 10.446, 18.571], [4.846, 1.865, 23.651], [0.981, 2.215, 19.622], [10.137, 7.106, 21.712], [4.886, 7.111, 21.691], [7.37, 0.825, 17.532], [3.495, 1.802, 20.18], [8.728, 5.362, 22.196], [1.147, 8.755, 20.105], [8.727, 1.862, 22.195], [0.895, 7.107, 23.29], [7.613, 7.114, 21.9], [6.136, 0.114, 23.283], [4.845, 8.863, 23.647], [0.821, 5.972, 13.73], [0.896, 3.606, 23.29], [2.357, 0.106, 21.89], [4.885, 3.609, 21.695], [4.981, 8.369, 17.358], [4.31, 0.523, 16.373], [3.414, 5.543, 20.0], [6.137, 3.613, 23.283], [8.717, 5.332, 20.004], [6.552, 8.484, 19.529], [7.285, 5.364, 23.712], [3.775, 3.156, 17.938], [2.359, 3.609, 21.893], [10.1, 8.862, 23.667], [3.131, 9.172, 17.149], [9.802, 0.108, 18.382], [2.047, 1.855, 23.707], [1.312, 4.013, 13.086], [6.137, 7.114, 23.28], [8.533, 2.43, 15.169], [7.191, 7.39, 14.367], [4.839, 7.345, 19.288], [6.411, 6.936, 16.386], [0.806, 8.671, 16.498], [3.476, 1.858, 22.176], [7.288, 1.865, 23.718], [7.609, 0.115, 21.901], [2.677, 3.548, 19.502], [7.285, 8.865, 23.713], [3.475, 5.361, 22.175], [0.712, 0.108, 19.75], [2.356, 7.109, 21.888], [8.727, 8.864, 22.194], [8.823, 8.938, 20.081], [0.996, 4.79, 19.407], [10.259, 6.955, 18.347], [4.884, 0.112, 21.694], [10.105, 1.856, 23.664], [10.135, 0.102, 21.708], [8.198, 7.173, 19.166], [5.22, 1.838, 17.492], [8.32, 5.958, 14.102], [1.742, 5.435, 15.545], [10.28, 2.863, 14.339], [7.115, 3.549, 15.059], [6.778, 3.59, 13.378], [4.537, 6.458, 15.714], [2.792, 7.443, 18.24], [9.844, 6.748, 14.989], [8.479, 8.696, 12.39], [2.456, 9.986, 15.237], [2.828, 6.368, 13.469], [0.375, 9.06, 13.913], [3.568, 0.849, 14.79], [5.629, 0.638, 19.171], [3.502, 5.206, 14.813], [9.538, 3.134, 17.664], [6.869, 1.28, 12.071], [4.11, 0.16, 19.895], [10.165, 8.875, 12.359], [9.972, 7.458, 16.655], [5.961, 2.927, 16.128]]}, "structure_after_r2SCAN": {"cell_angstrom": [10.5, 10.5, 29.0], "elements": "Si O O O O O Si O O O O O Si Si O Si O O O Si O O O Si O Si Si Si O O Si Si O Si Si Si O O O Si Si O Si O O Si O O O O O Si O Si O O O O Si O Si O Si O O O O O O O O O O O O O O O Hf Hf O O O O O Hf Hf Hf Hf O O O O O O O Hf O Hf Hf O Hf O Hf Hf O O O O O Hf O O O O O O Hf O O O Hf O O Hf Hf O Hf O O Hf O Hf Hf O Hf O O O O O O Hf Hf Al O Te Al O O O O O O O O Al O Te O O Al Al Al O", "tags": "110111110011111110000100100001110110001000001000001010101010001011100111111222121221212111212211212222212221112112122112121111122212212211122211111111111111111111111", "positions_angstrom": [[0.41, 1.203, 11.559], [3.8, 3.479, 12.169], [5.498, 1.942, 7.852], [6.187, 7.551, 11.902], [8.376, 3.502, 11.123], [4.337, 4.726, 9.857], [3.458, 6.034, 9.615], [10.5, 0.154, 15.299], [8.62, 5.064, 6.752], [3.021, 6.167, 8.058], [5.054, 9.797, 11.292], [0.469, 7.133, 11.82], [5.369, 8.304, 10.729], [7.108, 2.784, 11.857], [5.988, 3.16, 10.786], [0.721, 6.407, 10.374], [8.343, 5.879, 12.219], [2.45, 4.68, 5.849], [6.457, 4.384, 8.081], [3.416, 8.642, 6.313], [3.221, 0.674, 7.492], [7.987, 5.759, 9.45], [1.993, 8.897, 7.109], [6.089, 3.212, 7.029], [1.906, 1.672, 11.947], [8.752, 9.887, 7.374], [2.376, 6.126, 6.543], [6.188, 8.374, 7.864], [5.011, 3.895, 6.026], [3.841, 1.99, 9.98], [4.436, 3.356, 10.685], [5.791, 0.152, 12.489], [9.232, 0.253, 6.074], [8.623, 5.093, 10.818], [2.562, 2.777, 12.913], [0.744, 7.982, 7.635], [3.233, 3.182, 7.844], [9.786, 8.64, 7.546], [0.773, 7.526, 9.211], [7.53, 5.58, 7.868], [8.826, 3.444, 6.653], [0.48, 1.343, 7.692], [0.002, 1.269, 6.132], [3.533, 9.895, 5.282], [2.151, 5.717, 10.486], [3.462, 3.5, 6.245], [7.404, 2.807, 6.182], [4.726, 8.61, 7.246], [8.807, 0.345, 8.693], [3.287, 2.171, 5.338], [9.704, 4.509, 13.823], [3.953, 1.818, 8.393], [0.345, 10.126, 11.479], [2.821, 0.724, 5.885], [2.745, 2.166, 14.406], [9.991, 2.781, 5.725], [4.647, 0.869, 13.324], [9.069, 2.975, 8.195], [7.206, 8.243, 12.982], [6.768, 6.92, 7.446], [9.789, 1.638, 8.752], [0.836, 6.633, 6.705], [0.986, 9.401, 15.09], [7.237, 9.408, 7.2], [4.137, 7.395, 10.184], [10.438, 1.878, 10.187], [9.954, 1.83, 12.768], [3.229, 7.18, 5.632], [1.272, 0.677, 5.371], [10.198, 5.183, 10.378], [6.47, 9.586, 13.511], [6.295, 8.559, 9.44], [6.532, 5.967, 18.139], [8.36, 7.561, 17.06], [8.758, 1.402, 19.897], [10.262, 4.977, 23.485], [2.205, 4.983, 23.524], [7.773, 3.235, 21.716], [1.611, 6.513, 19.374], [1.057, -0.273, 23.105], [7.401, 5.094, 15.383], [10.3, 3.227, 21.528], [2.206, 8.476, 23.524], [4.065, 8.567, 19.972], [5.007, 4.989, 23.466], [7.769, -0.347, 19.224], [3.638, 8.482, 21.99], [10.006, 3.2, 19.365], [9.263, 1.015, 16.691], [2.791, 10.062, 18.388], [5.008, 1.488, 23.468], [1.132, 1.816, 19.477], [10.299, 6.729, 21.528], [5.048, 6.734, 21.508], [7.501, 0.47, 17.322], [3.662, 1.422, 19.994], [8.89, 4.985, 22.012], [1.322, 8.376, 19.919], [8.89, 1.485, 22.012], [1.058, 6.73, 23.107], [7.775, 6.737, 21.717], [6.298, -0.263, 23.1], [5.007, 8.486, 23.464], [0.884, 6.033, 13.66], [1.059, 3.228, 23.107], [2.519, -0.271, 21.706], [5.047, 3.232, 21.512], [5.204, 8.164, 17.328], [4.478, 0.231, 16.225], [3.556, 5.178, 19.83], [6.3, 3.236, 23.099], [8.872, 4.946, 19.827], [6.728, 8.129, 19.474], [7.447, 4.986, 23.529], [3.891, 2.801, 17.772], [2.522, 3.232, 21.71], [10.262, 8.485, 23.484], [3.321, 8.834, 16.957], [9.938, -0.238, 18.132], [2.209, 1.478, 23.524], [1.468, 3.993, 13.155], [6.3, 6.736, 23.096], [8.649, 2.313, 15.048], [7.324, 7.304, 14.316], [5.006, 6.999, 19.184], [6.552, 6.844, 16.296], [0.991, 8.406, 16.397], [3.639, 1.481, 21.992], [7.45, 1.488, 23.534], [7.771, -0.262, 21.718], [2.811, 3.163, 19.332], [7.447, 8.488, 23.53], [3.638, 4.984, 21.992], [0.82, -0.287, 19.544], [2.519, 6.732, 21.705], [8.889, 8.487, 22.011], [9.034, 8.604, 19.895], [1.142, 4.414, 19.196], [10.402, 6.62, 18.212], [5.046, -0.265, 21.511], [10.267, 1.478, 23.481], [10.298, -0.275, 21.525], [8.357, 6.822, 19.062], [5.389, 1.522, 17.366], [8.387, 5.823, 14.026], [1.914, 5.61, 15.437], [10.391, 2.832, 14.308], [7.191, 3.378, 14.966], [6.847, 3.453, 13.288], [4.621, 6.666, 15.459], [2.997, 7.099, 18.064], [9.867, 6.592, 14.969], [8.627, 8.646, 12.408], [2.574, 9.799, 15.085], [2.901, 6.387, 13.256], [0.689, 8.499, 13.804], [3.668, 0.699, 14.714], [5.811, 0.293, 19.022], [3.621, 5.339, 14.629], [9.737, 2.716, 17.485], [6.979, 1.153, 11.974], [4.285, -0.207, 19.716], [10.313, 8.733, 12.288], [10.097, 7.265, 16.6], [6.124, 2.678, 16.066]]}, "run_times": ["melt and quench of 2 cells with the learned potential PET-MAD, 64 runs (165 atoms): 1,908 to 4,987 s each on 4 vCPUs (AMD EPYC, Intel Xeon).", "r²SCAN relaxation, 128 runs (165 atoms): 108 to 736 s each on 16 vCPUs (AMD EPYC, Intel Xeon).", "HSE06 single point, 4 runs (165 atoms): 373 to 729 s each on 16 vCPUs (AMD EPYC, Intel Xeon)."]}